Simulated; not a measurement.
{"subject": "Diffusion of W along the Σ9 (114)[1-10] symmetric tilt boundary of Rh (fcc)", "series": ["Solutes and the host's own atoms diffusing along the Σ9 (114)[1-10] symmetric tilt boundary of Rh (fcc), in which the moving element changes", "Diffusion of W along grain boundaries of Rh (fcc), in which the boundary changes", "Diffusion of W along the Σ9 (114)[1-10] symmetric tilt boundary of metals, in which the host changes"], "method": "Plane-wave PAW r²SCAN, at a cutoff of 450 eV, with no spin–orbit coupling, zero-point energy, tunnelling or entropy. The periodic cell has 216 sites and one defect, 10.7 Å from its images. Its size is fixed, as are the atoms at its second boundary, 12.3 Å away. The perfect crystal's cell has 108 sites, and meshes that are about as dense. A learned potential proposed the defect's forms and the hops between them, some of several atoms at once, within about 4.5 Å of the boundary. An optimiser of ours then relaxed on r²SCAN's forces the forms that might be lowest, and the forms and saddles of the lowest routes, aiming at 0.03 eV/Å, on 4 k-points and with a Gaussian smearing of 0.25 eV. Those runs had no spin. It passed by those of the host's hops that the potential, corrected by the case's DFT results, put about 0.3 eV or more under their route's top. Hops in which atoms pass from site to site in a ring round the cell were left out. Each relaxed hop was traced from end to end, in steps that move no atom by more than about 1 Å, so a short one may have no points but its ends and its top. No frequencies were calculated. Each energy is a single point on 20 k-points, with a search for lower electronic states, extrapolated from a smearing of 0.15 eV. There the program solves a few k-points and interpolates to the rest, and the search's trials take a coarser mesh. The other methods are such single points on r²SCAN's deciding structures, on 20 k-points, scaled to their own volume of Rh: PBEsol (360 eV, lengths × 0.9943) and RPBE (360 eV, lengths × 1.0142). Lengths, charges and moments are r²SCAN's. A route is a chain of hops that carries W on without end, at least partly along the named direction, and its migration barrier is its highest point over that defect's lowest form. A guest and its vacancy or extra atom travel together, within about half the cell's width, so routes on which they part are left out. Each activation energy counts from the lowest state in its own cell, so where the boundary binds the mover it can have a higher one than the crystal and still carry more. An activation energy adds the cost of forming that defect from the lowest state of W in the same cell, with the host's atoms taken from or given to the perfect crystal.", "known_errors": "In random cases without a gap, a second search, twice as hard and on another potential, changed the easiest direction's value by 0.03 eV on average (2% of the mean value), and by over 0.1 eV in 4 of 32, and the other direction's by 0.02 eV on average (1% of the mean value), and by over 0.1 eV in 3 of 32. In tests, mostly of metals' grain boundaries, a new search in a cell of about twice the area changed the easiest direction's value by 0.15 eV on average (8% of the mean value), and by over 0.1 eV in 7 of 12, and the other direction's by 0.13 eV on average (6% of the mean value), and by over 0.1 eV in 3 of 11. One ordered boundary or interface at 0 K isn't a real one, which is more disordered and has many routes.", "lab_check": "This sort missed its lab check, of activation energies in metals. Differences between guests in one metal were off by 0.41 eV, or 148% of their measured size. Differences between metals' self-diffusion were off by 0.50 eV, or 54% of their measured size. Most guests' measurements are of the triple product, which includes segregation, and were compared with the route's top over the guest in the perfect crystal. The median of three of our higher-energy boundaries stood for a polycrystal. Each was taken in its easiest direction, though a real polycrystal needs the harder ones too.", "clean_boundary": {"method": "r²SCAN", "crystal": "fcc", "sigma": 9, "disorientation_deg": 38.94, "energy_J_m2": 1.258, "excess_volume_A": 0.16, "work_of_separation_J_m2": 4.35, "roomiest_hole_radius_A": 2.01, "roomiest_hole_radius_in_the_bulk_A": 1.9, "repeat_in_coincidence_cells": 1, "found_by": "A search of 1,774 trials on interatomic potentials, ranked by the learned PET-MAD, varied the grains' slide, the boundary's number of atoms and its repeat, at the crystal's composition. r²SCAN relaxed the lowest candidates, and this is the lowest of those that ended soundly, or the simplest that ties with it. Another form lies within 3% of its energy."}, "doubts": ["Some of these results are doubtful; see the notes after them."], "in_the_perfect_crystal": [{"defect": "W on a site", "searched": {"PET-MAD": {"starts": 5, "forms": 1}, "r²SCAN": {"forms": 1}}, "forms": [{"form": "A", "W": {"neighbours_A": {"Rh": [2.67, 2.67, 2.67, 2.67, 2.67, 2.67, 2.67, 2.67, 2.67, 2.67, 2.67, 2.67]}, "next_atom_beyond_those_A": 3.8, "Voronoi_volume_A3": 13.5, "from_the_nearest_Rh_site_A": 0.0, "Bader_charge_e": 1.19}, "over_the_lowest_form_eV": {"r²SCAN": 0.0}}], "lowest_form_over_the_lowest_state_of_W_here_eV": {"r²SCAN": 0.0, "PBEsol": 0.0, "RPBE": 0.0}}, {"defect": "W in place of Rh, with one Rh vacancy", "searched": {"PET-MAD": {"starts": 20, "forms": 6, "paths": 12}, "r²SCAN": {"forms": 3, "paths": 1}}, "forms": [{"form": "A", "W": {"neighbours_A": {"Rh": [2.65, 2.65, 2.65, 2.65, 2.67, 2.67, 2.68, 2.69, 2.69, 2.69, 2.69, 2.72]}, "next_atom_beyond_those_A": 3.78, "Voronoi_volume_A3": 13.5, "from_the_nearest_Rh_site_A": 0.04, "Bader_charge_e": 1.2}, "emptiest_Rh_site_before_it_was_emptied": {"neighbours_A": {"Rh": [2.69, 2.69, 2.69, 2.69, 2.69, 2.69, 2.69, 2.69, 2.69, 2.69, 2.69, 2.69]}, "next_atom_beyond_those_A": 3.8, "Voronoi_volume_A3": 13.7}, "nearest_atom_to_that_site_now_A": 2.64, "W_to_that_A": 5.33, "over_the_lowest_form_eV": {"r²SCAN": 0.0}}, {"form": "B", "W": {"neighbours_A": {"Rh": [2.67, 2.67, 2.67, 2.67, 2.67, 2.67, 2.67, 2.67, 2.67, 2.67, 2.67, 2.67]}, "next_atom_beyond_those_A": 3.8, "Voronoi_volume_A3": 13.5, "from_the_nearest_Rh_site_A": 0.0, "Bader_charge_e": 1.19}, "emptiest_Rh_site_before_it_was_emptied": {"neighbours_A": {"Rh": [2.69, 2.69, 2.69, 2.69, 2.69, 2.69, 2.69, 2.69, 2.69, 2.69, 2.69, 2.69]}, "next_atom_beyond_those_A": 3.8, "Voronoi_volume_A3": 13.7}, "nearest_atom_to_that_site_now_A": 2.63, "W_to_that_A": 7.11, "over_the_lowest_form_eV": {"r²SCAN": 0.05}}, {"form": "C", "W": {"neighbours_A": {"Rh": [2.62, 2.62, 2.62, 2.62, 2.67, 2.67, 2.67, 2.69, 2.69, 2.69, 2.69]}, "next_atom_beyond_those_A": 3.75, "Voronoi_volume_A3": 14.3, "from_the_nearest_Rh_site_A": 0.04, "Bader_charge_e": 1.18}, "emptiest_Rh_site_before_it_was_emptied": {"neighbours_A": {"Rh": [2.69, 2.69, 2.69, 2.69, 2.69, 2.69, 2.69, 2.69, 2.69, 2.69, 2.69, 2.69]}, "next_atom_beyond_those_A": 3.8, "Voronoi_volume_A3": 13.7}, "nearest_atom_to_that_site_now_A": 2.62, "W_to_that_A": 2.65, "over_the_lowest_form_eV": {"r²SCAN": 0.16}}], "lowest_form_over_the_lowest_state_of_W_here_eV": {"r²SCAN": 1.73, "PBEsol": 1.96, "RPBE": 1.62}, "main_hops": [{"hop": 1, "between_forms": ["C", "C"], "atoms_that_move_A": [["W", 2.61]], "W_at_the_top": {"neighbours_A": {"Rh": [2.43, 2.43, 2.43, 2.43, 2.89, 2.89, 2.91, 2.91]}, "next_atom_beyond_those_A": 3.53, "Voronoi_volume_A3": 16.9, "Bader_charge_e": 1.17}, "top_over_its_two_ends_eV": {"r²SCAN": [2.28, 2.28]}, "top_over_the_lowest_form_eV": {"r²SCAN": 2.44}}], "lowest_route_in_any_direction": {"hops_in_a_repeat": 4, "repeat_A": 2.69, "highest_hop": 1, "migration_barrier_eV": {"r²SCAN": 2.44, "PBEsol": 2.48, "RPBE": 2.28}}}, {"defect": "W as an interstitial, or on a site beside an interstitial Rh atom", "not_calculated": "The learned potential put this defect's forms, and any routes that it found, over 1 eV above another's."}], "at_the_boundary": [{"defect": "W on a site", "searched": {"PET-MAD": {"starts": 26, "forms": 10}, "r²SCAN": {"forms": 5}}, "forms": [{"form": "A", "W": {"height_A": 1.05, "neighbours_A": {"Rh": [2.56, 2.57, 2.57, 2.66, 2.66, 2.68, 2.68, 2.76, 2.77, 2.82, 2.84, 2.84]}, "next_atom_beyond_those_A": 3.64, "Voronoi_volume_A3": 13.8, "from_the_nearest_Rh_site_A": 0.03, "Bader_charge_e": 1.18}, "over_the_lowest_form_eV": {"r²SCAN": 0.0}}, {"form": "B", "W": {"height_A": 3.34, "neighbours_A": {"Rh": [2.64, 2.64, 2.65, 2.65, 2.66, 2.66, 2.67, 2.67, 2.68, 2.7, 2.7, 2.76]}, "next_atom_beyond_those_A": 3.82, "Voronoi_volume_A3": 13.5, "from_the_nearest_Rh_site_A": 0.04, "Bader_charge_e": 1.19}, "over_the_lowest_form_eV": {"r²SCAN": 0.08}}, {"form": "C", "W": {"height_A": 3.8, "neighbours_A": {"Rh": [2.55, 2.64, 2.64, 2.65, 2.65, 2.68, 2.71, 2.71, 2.72, 2.73, 2.78, 2.78]}, "next_atom_beyond_those_A": 3.74, "Voronoi_volume_A3": 13.7, "from_the_nearest_Rh_site_A": 0.04, "Bader_charge_e": 1.18}, "over_the_lowest_form_eV": {"r²SCAN": 0.11}}], "lowest_form_over_the_lowest_state_of_W_here_eV": {"r²SCAN": 0.0, "PBEsol": 0.0, "RPBE": 0.0}}, {"defect": "W in place of Rh, with one Rh vacancy", "searched": {"PET-MAD": {"starts": 242, "forms": 221, "paths": 299}, "r²SCAN": {"forms": 22, "paths": 10, "further_tops_looked_at": 9}}, "forms": [{"form": "A", "W": {"height_A": 1.06, "neighbours_A": {"Rh": [2.59, 2.59, 2.59, 2.65, 2.65, 2.68, 2.68, 2.79, 2.8, 2.8, 2.81, 2.81]}, "next_atom_beyond_those_A": 3.71, "Voronoi_volume_A3": 13.9, "from_the_nearest_Rh_site_A": 0.07, "Bader_charge_e": 1.18}, "emptiest_Rh_site_before_it_was_emptied": {"height_A": 3.2, "neighbours_A": {"Rh": [2.57, 2.62, 2.62, 2.62, 2.63, 2.63, 2.64, 2.64, 2.69, 2.69, 2.69]}, "next_atom_beyond_those_A": 3.63, "Voronoi_volume_A3": 13.6}, "nearest_atom_to_that_site_now_A": 2.44, "W_to_that_A": 5.14, "over_the_lowest_form_eV": {"r²SCAN": 0.0}}, {"form": "B", "W": {"height_A": 2.22, "neighbours_A": {"Rh": [2.56, 2.6, 2.63, 2.63, 2.63, 2.63, 2.63, 2.65, 2.65, 2.67, 2.67]}, "next_atom_beyond_those_A": 3.68, "Voronoi_volume_A3": 13.5, "from_the_nearest_Rh_site_A": 0.03, "Bader_charge_e": 1.2}, "emptiest_Rh_site_before_it_was_emptied": {"height_A": 0.66, "neighbours_A": {"Rh": [2.57, 2.58, 2.58, 2.6, 2.63, 2.63, 2.69, 2.69, 2.71, 2.71, 3.01]}, "next_atom_beyond_those_A": 3.61, "Voronoi_volume_A3": 13.9}, "nearest_atom_to_that_site_now_A": 2.47, "W_to_that_A": 6.13, "over_the_lowest_form_eV": {"r²SCAN": 0.37}}, {"form": "C", "W": {"height_A": 1.08, "neighbours_A": {"Rh": [2.53, 2.56, 2.56, 2.64, 2.65, 2.67, 2.68, 2.72, 2.75, 2.81, 2.88]}, "next_atom_beyond_those_A": 3.6, "Voronoi_volume_A3": 14.3, "from_the_nearest_Rh_site_A": 0.05, "Bader_charge_e": 1.17}, "emptiest_Rh_site_before_it_was_emptied": {"height_A": 0.06, "neighbours_A": {"Rh": [2.59, 2.59, 2.63, 2.63, 2.67, 2.67, 2.69, 2.69, 2.83, 2.83, 2.85, 2.85]}, "next_atom_beyond_those_A": 3.61, "Voronoi_volume_A3": 14.0}, "nearest_atom_to_that_site_now_A": 2.49, "W_to_that_A": 2.87, "over_the_lowest_form_eV": {"r²SCAN": 0.42}}, {"form": "D", "W": {"height_A": 2.23, "neighbours_A": {"Rh": [2.56, 2.58, 2.59, 2.59, 2.61, 2.63, 2.63, 2.64, 2.65, 2.66]}, "next_atom_beyond_those_A": 3.6, "Voronoi_volume_A3": 14.4, "from_the_nearest_Rh_site_A": 0.02, "Bader_charge_e": 1.2}, "emptiest_Rh_site_before_it_was_emptied": {"height_A": 2.24, "neighbours_A": {"Rh": [2.57, 2.6, 2.62, 2.64, 2.64, 2.67, 2.67, 2.67, 2.67, 2.69, 2.69]}, "next_atom_beyond_those_A": 3.67, "Voronoi_volume_A3": 13.7}, "nearest_atom_to_that_site_now_A": 2.42, "W_to_that_A": 2.68, "over_the_lowest_form_eV": {"r²SCAN": 0.46}}, {"form": "E", "W": {"height_A": 2.23, "neighbours_A": {"Rh": [2.56, 2.6, 2.63, 2.63, 2.63, 2.64, 2.64, 2.65, 2.65, 2.68, 2.68]}, "next_atom_beyond_those_A": 3.67, "Voronoi_volume_A3": 13.6, "from_the_nearest_Rh_site_A": 0.03, "Bader_charge_e": 1.19}, "emptiest_Rh_site_before_it_was_emptied": {"height_A": 1.08, "neighbours_A": {"Rh": [2.57, 2.58, 2.58, 2.67, 2.67, 2.69, 2.69, 2.83, 2.83, 2.83, 2.83, 2.9]}, "next_atom_beyond_those_A": 3.63, "Voronoi_volume_A3": 14.1}, "nearest_atom_to_that_site_now_A": 2.45, "W_to_that_A": 5.95, "over_the_lowest_form_eV": {"r²SCAN": 0.53}}, {"form": "F", "W": {"height_A": 0.06, "neighbours_A": {"Rh": [2.55, 2.56, 2.59, 2.59, 2.6, 2.66, 2.68, 2.69, 2.76, 2.78, 2.81]}, "next_atom_beyond_those_A": 3.53, "Voronoi_volume_A3": 14.2, "from_the_nearest_Rh_site_A": 0.0, "Bader_charge_e": 1.16}, "emptiest_Rh_site_before_it_was_emptied": {"height_A": 1.08, "neighbours_A": {"Rh": [2.57, 2.58, 2.58, 2.67, 2.67, 2.69, 2.69, 2.83, 2.83, 2.83, 2.83, 2.9]}, "next_atom_beyond_those_A": 3.63, "Voronoi_volume_A3": 14.1}, "nearest_atom_to_that_site_now_A": 2.45, "W_to_that_A": 2.83, "over_the_lowest_form_eV": {"r²SCAN": 0.56}}], "lowest_form_over_the_lowest_state_of_W_here_eV": {"r²SCAN": 1.17, "PBEsol": 1.36, "RPBE": 1.1}, "main_hops": [{"hop": 1, "between_forms": ["D", "D"], "atoms_that_move_A": [["W", 2.67]], "W_at_the_top": {"height_A": 2.11, "neighbours_A": {"Rh": [2.47, 2.47, 2.53, 2.59, 2.6, 2.63, 2.74, 2.79, 2.94]}, "next_atom_beyond_those_A": 3.36, "Voronoi_volume_A3": 15.8, "Bader_charge_e": 1.19}, "top_over_its_two_ends_eV": {"r²SCAN": [1.09, 1.09]}, "top_over_the_lowest_form_eV": {"r²SCAN": 1.54}}, {"hop": 2, "between_forms": ["E", "B"], "atoms_that_move_A": [["Rh", 2.36]], "Rh_at_the_top": {"height_A": 0.35, "neighbours_A": {"Rh": [2.4, 2.44, 2.57, 2.61, 2.75, 3.01]}, "next_atom_beyond_those_A": 3.03, "Voronoi_volume_A3": 17.5, "Bader_charge_e": 0.06}, "top_over_its_two_ends_eV": {"r²SCAN": [1.11, 1.26]}, "top_over_the_lowest_form_eV": {"r²SCAN": 1.64}}, {"hop": 3, "between_forms": ["one that isn't listed", "one that isn't listed"], "atoms_that_move_A": [["Rh", 2.56]], "Rh_at_the_top": {"height_A": 1.17, "neighbours_A": {"Rh": [2.46, 2.51, 2.55, 2.79, 2.82, 2.97, 3.03], "W": [2.51]}, "next_atom_beyond_those_A": 3.36, "Voronoi_volume_A3": 17.3, "Bader_charge_e": -0.09}, "top_over_the_lowest_form_eV": {"r²SCAN": 2.11}}, {"hop": 4, "between_forms": ["F", "C"], "atoms_that_move_A": [["W", 2.87]], "W_at_the_top": {"height_A": 0.5, "neighbours_A": {"Rh": [2.41, 2.45, 2.45, 2.55, 2.62, 2.72, 2.75, 2.9]}, "next_atom_beyond_those_A": 3.19, "Voronoi_volume_A3": 16.3, "Bader_charge_e": 1.16}, "top_over_its_two_ends_eV": {"r²SCAN": [1.63, 1.77]}, "top_over_the_lowest_form_eV": {"r²SCAN": 2.19}}], "lowest_route_along_[1-10]": {"hops_in_a_repeat": 12, "repeat_A": {"[1-10]": 2.69, "[22-1]": 0.0}, "highest_hop": 2, "migration_barrier_eV": {"r²SCAN": 1.64, "PBEsol": 1.77, "RPBE": 1.49}}, "lowest_route_along_[22-1]": {"hops_in_a_repeat": 20, "repeat_A": {"[1-10]": 2.69, "[22-1]": 11.4}, "highest_hop": 4, "migration_barrier_eV": {"r²SCAN": 2.19, "PBEsol": 2.27, "RPBE": 2.04}}}, {"defect": "W as an interstitial, or on a site beside an interstitial Rh atom", "searched": {"PET-MAD": {"starts": 174, "forms": 54, "paths": 925}, "r²SCAN": {"forms": 17, "paths": 11, "further_tops_looked_at": 15}}, "forms": [{"form": "A", "W": {"height_A": 0.98, "neighbours_A": {"Rh": [2.56, 2.59, 2.59, 2.69, 2.69, 2.7, 2.7, 2.71, 2.71, 2.73, 2.89, 2.89]}, "next_atom_beyond_those_A": 3.73, "Voronoi_volume_A3": 13.9, "from_the_nearest_Rh_site_A": 0.12, "Bader_charge_e": 1.19}, "Rh_atom_farthest_off_a_site": {"height_A": 1.03, "neighbours_A": {"Rh": [2.34, 2.34, 2.35, 2.51, 2.51, 2.67, 2.82, 2.82]}, "next_atom_beyond_those_A": 3.08, "Voronoi_volume_A3": 13.3, "from_the_nearest_Rh_site_A": 1.41}, "W_to_that_A": 5.94, "host_atoms_well_off_their_sites": 2, "over_the_lowest_form_eV": {"r²SCAN": 0.0}}, {"form": "B", "W": {"height_A": 1.65, "neighbours_A": {"Rh": [2.3, 2.31, 2.4, 2.58, 2.72, 2.72, 2.77, 2.78, 2.82]}, "next_atom_beyond_those_A": 3.21, "Voronoi_volume_A3": 13.7, "from_the_nearest_Rh_site_A": 1.33, "Bader_charge_e": 1.18}, "host_atoms_well_off_their_sites": 1, "over_the_lowest_form_eV": {"r²SCAN": 0.22}}, {"form": "C", "W": {"height_A": 0.14, "neighbours_A": {"Rh": [2.63, 2.63, 2.66, 2.66, 2.67, 2.67, 2.68, 2.7, 2.73, 2.78, 2.79, 2.83]}, "next_atom_beyond_those_A": 3.35, "Voronoi_volume_A3": 13.9, "from_the_nearest_Rh_site_A": 0.15, "Bader_charge_e": 1.15}, "Rh_atom_farthest_off_a_site": {"height_A": 1.08, "neighbours_A": {"Rh": [2.34, 2.35, 2.36, 2.48, 2.58, 2.67, 2.74, 2.9, 2.97]}, "next_atom_beyond_those_A": 3.27, "Voronoi_volume_A3": 13.4, "from_the_nearest_Rh_site_A": 1.46}, "W_to_that_A": 5.08, "host_atoms_well_off_their_sites": 2, "over_the_lowest_form_eV": {"r²SCAN": 0.26}}, {"form": "D", "W": {"height_A": 2.43, "neighbours_A": {"Rh": [2.63, 2.63, 2.68, 2.68, 2.69, 2.7, 2.7, 2.74, 2.74, 2.74, 2.74, 2.79]}, "next_atom_beyond_those_A": 3.41, "Voronoi_volume_A3": 14.0, "from_the_nearest_Rh_site_A": 0.26, "Bader_charge_e": 1.18}, "Rh_atom_farthest_off_a_site": {"height_A": 1.05, "neighbours_A": {"Rh": [2.33, 2.34, 2.35, 2.52, 2.52, 2.65, 2.84, 2.84]}, "next_atom_beyond_those_A": 3.07, "Voronoi_volume_A3": 13.3, "from_the_nearest_Rh_site_A": 1.43}, "W_to_that_A": 6.62, "host_atoms_well_off_their_sites": 2, "over_the_lowest_form_eV": {"r²SCAN": 0.26}}, {"form": "E", "W": {"height_A": 0.06, "neighbours_A": {"Rh": [2.57, 2.59, 2.59, 2.63, 2.63, 2.67, 2.67, 2.69, 2.72, 2.78, 2.91, 3.18, 3.26]}, "next_atom_beyond_those_A": 3.68, "Voronoi_volume_A3": 14.0, "from_the_nearest_Rh_site_A": 0.23, "Bader_charge_e": 1.16}, "Rh_atom_farthest_off_a_site": {"height_A": 2.12, "neighbours_A": {"Rh": [2.28, 2.33, 2.44, 2.53, 2.65, 2.77]}, "next_atom_beyond_those_A": 2.9, "Voronoi_volume_A3": 14.3, "from_the_nearest_Rh_site_A": 1.21}, "W_to_that_A": 5.89, "host_atoms_well_off_their_sites": 2, "over_the_lowest_form_eV": {"r²SCAN": 0.41}}], "lowest_form_over_the_lowest_state_of_W_here_eV": {"r²SCAN": 2.89, "PBEsol": 3.29, "RPBE": 2.74}, "main_hops": [{"hop": 1, "between_forms": ["B", "B"], "atoms_that_move_A": [["Rh", 0.99], ["Rh", 0.99]], "Rh_at_the_top": {"height_A": 1.93, "neighbours_A": {"Rh": [2.48, 2.5, 2.71, 2.71, 2.73, 2.76, 2.77, 2.82, 2.85, 3.02, 3.08]}, "next_atom_beyond_those_A": 3.15, "Voronoi_volume_A3": 15.1, "Bader_charge_e": 0.01}, "top_over_its_two_ends_eV": {"r²SCAN": [0.29, 0.29]}, "top_over_the_lowest_form_eV": {"r²SCAN": 0.51}}, {"hop": 2, "between_forms": ["D", "B"], "atoms_that_move_A": [["Rh", 1.75], ["Rh", 1.5], ["W", 1.4], ["Rh", 1.17], ["Rh", 0.86]], "W_at_the_top": {"height_A": 2.3, "neighbours_A": {"Rh": [2.35, 2.45, 2.52, 2.54, 2.68, 2.71, 2.76, 2.83, 2.96]}, "next_atom_beyond_those_A": 3.08, "Voronoi_volume_A3": 14.1, "Bader_charge_e": 1.2}, "top_over_its_two_ends_eV": {"r²SCAN": [0.3, 0.34]}, "top_over_the_lowest_form_eV": {"r²SCAN": 0.56}}, {"hop": 3, "between_forms": ["one that isn't listed", "one that isn't listed"], "atoms_that_move_A": [["W", 2.27], ["Rh", 2.06], ["Rh", 1.98], ["Rh", 1.32], ["Rh", 1.23]], "W_at_the_top": {"height_A": 1.61, "neighbours_A": {"Rh": [2.3, 2.33, 2.34, 2.56, 2.62, 2.75, 2.8, 2.82, 2.82]}, "next_atom_beyond_those_A": 3.09, "Voronoi_volume_A3": 13.2, "Bader_charge_e": 1.16}, "top_over_the_lowest_form_eV": {"r²SCAN": 0.8}}, {"hop": 4, "between_forms": ["B", "C"], "atoms_that_move_A": [["Rh", 2.2], ["Rh", 2.12], ["W", 1.71], ["Rh", 1.16], ["Rh", 1.13], ["Rh", 0.89]], "W_at_the_top": {"height_A": 0.42, "neighbours_A": {"Rh": [2.46, 2.51, 2.51, 2.56, 2.57, 2.62, 2.65, 2.77, 2.78, 2.85, 2.95, 3.14]}, "next_atom_beyond_those_A": 3.64, "Voronoi_volume_A3": 13.4, "Bader_charge_e": 1.18}, "top_over_its_two_ends_eV": {"r²SCAN": [0.6, 0.56]}, "top_over_the_lowest_form_eV": {"r²SCAN": 0.82}}, {"hop": 5, "between_forms": ["C", "E"], "atoms_that_move_A": [["Rh", 2.19], ["Rh", 2.08], ["Rh", 1.75], ["Rh", 1.39], ["Rh", 1.33], ["Rh", 1.07]], "Rh_at_the_top": {"height_A": 1.37, "neighbours_A": {"Rh": [2.35, 2.39, 2.39, 2.47, 2.63, 2.69, 2.73, 2.79, 2.94]}, "next_atom_beyond_those_A": 3.29, "Voronoi_volume_A3": 13.5, "Bader_charge_e": 0.0}, "top_over_its_two_ends_eV": {"r²SCAN": [0.62, 0.47]}, "top_over_the_lowest_form_eV": {"r²SCAN": 0.88}}], "lowest_route_along_[1-10]": {"hops_in_a_repeat": 3, "repeat_A": {"[1-10]": 2.69, "[22-1]": 0.0}, "highest_hop": 2, "migration_barrier_eV": {"r²SCAN": 0.56, "PBEsol": 0.64, "RPBE": 0.52}}, "lowest_route_along_[22-1]": {"hops_in_a_repeat": 16, "repeat_A": {"[1-10]": 2.69, "[22-1]": 11.4}, "highest_hop": 5, "migration_barrier_eV": {"r²SCAN": 0.88, "PBEsol": 0.93, "RPBE": 0.81}}}], "result": {"in the perfect crystal": {"carried_in_r²SCAN_by": "W in place of Rh, with one Rh vacancy", "activation_energy_eV": {"r²SCAN": 4.17, "PBEsol": 4.44, "RPBE": 3.9}}, "along [1-10]": {"carried_in_r²SCAN_by": "W in place of Rh, with one Rh vacancy", "activation_energy_eV": {"r²SCAN": 2.81, "PBEsol": 3.12, "RPBE": 2.59}}, "along [22-1]": {"carried_in_r²SCAN_by": "W in place of Rh, with one Rh vacancy", "activation_energy_eV": {"r²SCAN": 3.36, "PBEsol": 3.63, "RPBE": 3.14}}, "segregation_energy_eV_negative_if_bound": {"r²SCAN": -0.18, "PBEsol": -0.19, "RPBE": -0.14}, "easiest_top_over_the_lowest_state_in_the_perfect_crystal_eV": {"r²SCAN": 2.63, "PBEsol": 2.94, "RPBE": 2.45}, "easiest_direction_less_the_perfect_crystal_eV": {"r²SCAN": -1.36, "PBEsol": -1.31, "RPBE": -1.31}, "agreement": "The methods agree on the sign. In r²SCAN, PBEsol and RPBE the activation energy is lower along the boundary. They span 0.05 eV, or 4% of the largest.", "with_the_segregation_energy_counted": {"about": "That difference plus the segregation energy is the change in the activation energy of the flux of W, while it's dilute and in equilibrium with the perfect crystal. A strongly bound one soon fills its sites, and then gains less.", "easiest_direction_less_the_perfect_crystal_eV": {"r²SCAN": -1.54, "PBEsol": -1.5, "RPBE": -1.45}, "agreement": "The methods agree on the sign. In r²SCAN, PBEsol and RPBE that flux has a lower activation energy along the boundary. They span 0.09 eV, or 6% of the largest."}, "log10_rates": {"about": "The common logarithm of (kT/h) exp(−E/kT), per second, with that activation energy as E. The prefactor is assumed, and entropies and correlation are left out, so it may be off by a few powers of ten.", "at_100_C": {"easiest direction": {"r²SCAN": -25.1, "PBEsol": -29.2, "RPBE": -22.1, "spread": 7.1}, "perfect crystal": {"r²SCAN": -43.4, "PBEsol": -47.1, "RPBE": -39.8, "spread": 7.3}}, "at_400_C": {"easiest direction": {"r²SCAN": -7.9, "PBEsol": -10.2, "RPBE": -6.2, "spread": 4.0}, "perfect crystal": {"r²SCAN": -18.1, "PBEsol": -20.1, "RPBE": -16.1, "spread": 4.0}}}}, "structures": {"of": "W in place of Rh, with one Rh vacancy, at the boundary, relaxed in r²SCAN", "cell_A": [[10.7498, 0.0, 0.0], [5.3749, 11.4019, 0.0], [0.0, 0.0, 24.5042]], "boundary_at_z_A": 12.25, "symbols": "Rh Rh Rh Rh Rh Rh Rh Rh Rh Rh Rh Rh Rh Rh Rh Rh Rh Rh Rh Rh Rh Rh Rh Rh Rh Rh Rh Rh Rh Rh Rh Rh Rh Rh Rh Rh Rh Rh Rh Rh Rh Rh Rh Rh Rh Rh Rh Rh Rh Rh Rh Rh Rh Rh Rh Rh Rh Rh Rh Rh Rh Rh Rh Rh Rh Rh Rh Rh Rh Rh Rh Rh Rh Rh Rh Rh Rh Rh Rh Rh Rh Rh Rh Rh Rh Rh Rh Rh Rh Rh Rh Rh Rh Rh Rh Rh Rh Rh Rh Rh Rh Rh Rh Rh Rh Rh Rh Rh Rh Rh Rh Rh Rh Rh Rh Rh Rh Rh Rh Rh Rh Rh Rh Rh Rh Rh Rh Rh Rh Rh Rh Rh Rh Rh Rh Rh Rh Rh Rh Rh Rh Rh Rh Rh Rh Rh Rh Rh Rh Rh Rh Rh Rh Rh Rh Rh Rh Rh Rh Rh Rh Rh Rh Rh Rh Rh Rh Rh Rh Rh Rh Rh Rh Rh Rh Rh Rh Rh Rh Rh Rh Rh Rh Rh Rh Rh Rh Rh Rh Rh Rh Rh Rh Rh Rh Rh Rh Rh Rh Rh Rh Rh Rh Rh Rh Rh Rh Rh Rh Rh Rh Rh Rh Rh W", "lowest_form_A": [[0.67, 2.84, 0.06], [0.67, 10.68, 0.66], [0.67, 6.33, 1.08], [2.02, 1.38, 1.73], [0.67, 7.08, 22.78], [2.02, 0.63, 23.42], [2.02, 4.98, 23.85], [2.02, 8.54, 24.44], [3.36, 2.84, 0.06], [3.36, 10.68, 0.66], [3.36, 6.33, 1.08], [4.7, 1.38, 1.73], [3.36, 7.08, 22.78], [4.7, 0.63, 23.42], [4.7, 4.98, 23.85], [4.7, 8.54, 24.44], [6.05, 2.84, 0.06], [6.05, 10.68, 0.66], [6.05, 6.33, 1.08], [7.39, 1.38, 1.73], [6.05, 7.08, 22.78], [7.39, 0.63, 23.42], [7.39, 4.98, 23.85], [7.39, 8.54, 24.44], [8.73, 2.84, 0.06], [8.73, 10.68, 0.66], [8.73, 6.33, 1.08], [10.08, 1.38, 1.73], [8.73, 7.08, 22.78], [10.08, 0.63, 23.42], [10.08, 4.98, 23.85], [10.08, 8.54, 24.44], [2.01, 4.12, 2.22], [0.67, 8.62, 2.24], [0.67, 11.06, 3.2], [2.01, 6.61, 3.38], [0.67, 2.26, 3.85], [2.01, 9.15, 4.45], [0.67, 4.71, 4.66], [2.02, 0.36, 5.34], [0.67, 7.21, 5.65], [2.01, 2.84, 6.13], [0.67, 9.86, 6.64], [1.99, 5.32, 6.96], [0.67, 0.98, 7.63], [1.99, 7.88, 7.83], [0.67, 3.48, 8.41], [2.0, 10.47, 8.92], [0.67, 8.41, 10.02], [2.02, 1.57, 10.04], [2.0, 4.35, 10.47], [0.67, 6.36, 11.47], [0.67, 2.88, 12.18], [2.01, 8.52, 12.32], [2.01, 0.74, 12.88], [2.0, 5.12, 13.33], [0.67, 10.08, 13.92], [0.67, 7.31, 14.48], [2.02, 2.81, 14.48], [2.02, 0.36, 15.43], [0.67, 4.8, 15.62], [2.02, 9.15, 16.08], [0.67, 2.25, 16.68], [2.01, 6.69, 16.9], [0.67, 11.03, 17.57], [2.02, 4.19, 17.88], [0.67, 8.56, 18.37], [2.01, 1.53, 18.87], [0.67, 6.09, 19.18], [2.02, 10.44, 19.84], [0.67, 3.47, 20.06], [2.01, 7.98, 20.66], [0.67, 0.92, 21.13], [2.02, 5.36, 21.31], [2.02, 2.93, 22.26], [0.67, 9.83, 22.28], [4.7, 4.12, 2.25], [3.36, 8.62, 2.24], [3.36, 11.06, 3.2], [4.7, 6.62, 3.38], [3.36, 2.25, 3.85], [4.7, 9.16, 4.45], [3.36, 4.71, 4.65], [4.7, 0.36, 5.34], [3.35, 7.21, 5.63], [4.7, 2.84, 6.13], [3.36, 9.85, 6.62], [4.7, 5.31, 6.92], [3.36, 0.97, 7.62], [4.7, 7.93, 7.8], [3.34, 3.45, 8.38], [4.69, 10.46, 8.88], [3.36, 6.02, 9.03], [3.35, 8.44, 10.0], [4.71, 1.52, 10.09], [4.7, 4.3, 10.51], [3.35, 10.72, 11.18], [3.35, 6.39, 11.56], [3.34, 2.89, 12.18], [4.7, 8.53, 12.32], [4.68, 0.74, 12.87], [4.7, 5.1, 13.34], [3.36, 10.04, 13.96], [3.36, 7.3, 14.52], [4.7, 2.81, 14.49], [4.7, 0.36, 15.43], [3.36, 4.8, 15.63], [4.7, 9.15, 16.08], [3.36, 2.25, 16.68], [4.7, 6.69, 16.9], [3.36, 11.04, 17.56], [4.7, 4.19, 17.88], [3.36, 8.56, 18.37], [4.7, 1.53, 18.87], [3.36, 6.09, 19.18], [4.7, 10.44, 19.84], [3.36, 3.47, 20.06], [4.7, 7.98, 20.66], [3.36, 0.92, 21.13], [4.7, 5.37, 21.31], [4.7, 2.93, 22.26], [3.36, 9.83, 22.27], [7.39, 4.12, 2.25], [6.05, 8.62, 2.25], [6.05, 11.06, 3.2], [7.39, 6.62, 3.38], [6.05, 2.26, 3.85], [7.39, 9.16, 4.45], [6.05, 4.72, 4.65], [7.39, 0.36, 5.34], [6.05, 7.21, 5.63], [7.39, 2.84, 6.13], [6.05, 9.88, 6.64], [7.39, 5.31, 6.92], [6.05, 0.95, 7.6], [7.39, 7.93, 7.8], [6.05, 3.4, 8.41], [7.4, 10.46, 8.88], [6.05, 6.02, 9.04], [6.05, 8.46, 10.01], [7.38, 1.52, 10.1], [7.39, 4.3, 10.51], [6.05, 10.74, 11.18], [6.05, 6.4, 11.58], [6.05, 2.88, 12.2], [7.39, 8.53, 12.32], [7.41, 0.74, 12.87], [7.4, 5.1, 13.34], [6.05, 10.05, 13.95], [6.05, 7.3, 14.48], [7.39, 2.8, 14.49], [7.39, 0.36, 15.43], [6.05, 4.81, 15.63], [7.39, 9.15, 16.08], [6.05, 2.25, 16.69], [7.39, 6.69, 16.9], [6.05, 11.04, 17.56], [7.39, 4.19, 17.88], [6.05, 8.57, 18.37], [7.39, 1.53, 18.87], [6.05, 6.09, 19.18], [7.39, 10.44, 19.84], [6.05, 3.47, 20.06], [7.39, 7.98, 20.66], [6.05, 0.93, 21.13], [7.39, 5.37, 21.31], [7.39, 2.93, 22.26], [6.05, 9.82, 22.28], [10.08, 4.12, 2.22], [8.73, 8.62, 2.24], [8.73, 11.06, 3.2], [10.08, 6.61, 3.38], [8.74, 2.25, 3.85], [10.08, 9.15, 4.45], [8.74, 4.71, 4.65], [10.07, 0.36, 5.34], [8.74, 7.21, 5.63], [10.08, 2.84, 6.13], [8.73, 9.85, 6.62], [10.11, 5.32, 6.96], [8.73, 0.97, 7.62], [10.1, 7.88, 7.83], [8.75, 3.44, 8.38], [10.1, 10.47, 8.92], [8.73, 6.02, 9.03], [8.75, 8.44, 10.0], [10.07, 1.57, 10.04], [10.1, 4.35, 10.47], [8.74, 10.72, 11.18], [8.74, 6.39, 11.56], [8.75, 2.89, 12.18], [10.09, 8.52, 12.32], [10.08, 0.74, 12.88], [10.09, 5.12, 13.33], [8.73, 10.04, 13.96], [8.73, 7.3, 14.51], [10.08, 2.81, 14.48], [10.08, 0.36, 15.43], [8.73, 4.8, 15.63], [10.08, 9.15, 16.08], [8.74, 2.25, 16.68], [10.08, 6.69, 16.9], [8.73, 11.04, 17.56], [10.08, 4.19, 17.88], [8.73, 8.56, 18.37], [10.08, 1.53, 18.87], [8.73, 6.09, 19.18], [10.08, 10.44, 19.84], [8.73, 3.47, 20.06], [10.08, 7.98, 20.66], [8.73, 0.92, 21.13], [10.08, 5.36, 21.31], [10.08, 2.93, 22.26], [8.73, 9.83, 22.27], [0.67, 10.71, 11.2]], "top_of_the_easiest_route_A": [[0.67, 2.84, 0.06], [0.67, 10.68, 0.66], [0.67, 6.33, 1.08], [2.02, 1.38, 1.73], [0.67, 7.08, 22.78], [2.02, 0.63, 23.42], [2.02, 4.98, 23.85], [2.02, 8.54, 24.44], [3.36, 2.84, 0.06], [3.36, 10.68, 0.66], [3.36, 6.33, 1.08], [4.7, 1.38, 1.73], [3.36, 7.08, 22.78], [4.7, 0.63, 23.42], [4.7, 4.98, 23.85], [4.7, 8.54, 24.44], [6.05, 2.84, 0.06], [6.05, 10.68, 0.66], [6.05, 6.33, 1.08], [7.39, 1.38, 1.73], [6.05, 7.08, 22.78], [7.39, 0.63, 23.42], [7.39, 4.98, 23.85], [7.39, 8.54, 24.44], [8.73, 2.84, 0.06], [8.73, 10.68, 0.66], [8.73, 6.33, 1.08], [10.08, 1.38, 1.73], [8.73, 7.08, 22.78], [10.08, 0.63, 23.42], [10.08, 4.98, 23.85], [10.08, 8.54, 24.44], [2.01, 4.13, 2.23], [0.67, 8.63, 2.25], [0.66, 11.06, 3.2], [2.01, 6.63, 3.38], [0.67, 2.27, 3.84], [2.02, 9.18, 4.47], [0.67, 4.73, 4.66], [2.01, 0.38, 5.33], [0.67, 7.23, 5.63], [2.01, 2.86, 6.12], [0.66, 9.88, 6.63], [2.01, 5.33, 6.93], [0.67, 0.96, 7.6], [2.0, 7.95, 7.83], [0.67, 3.44, 8.38], [1.99, 10.46, 8.91], [0.67, 6.05, 9.06], [1.97, 1.55, 10.06], [2.0, 4.31, 10.54], [0.61, 10.79, 11.16], [0.67, 6.39, 11.57], [0.68, 2.8, 12.2], [2.0, 8.52, 12.33], [2.08, 0.7, 12.98], [2.03, 5.06, 13.35], [0.68, 10.0, 13.98], [0.68, 7.26, 14.46], [2.02, 2.77, 14.5], [2.02, 0.33, 15.47], [0.68, 4.76, 15.62], [2.04, 9.12, 16.08], [0.67, 2.22, 16.69], [2.02, 6.66, 16.89], [0.68, 11.01, 17.58], [2.02, 4.17, 17.88], [0.68, 8.54, 18.37], [2.02, 1.52, 18.88], [0.68, 6.07, 19.17], [2.03, 10.42, 19.84], [0.68, 3.46, 20.06], [2.02, 7.96, 20.65], [0.68, 0.91, 21.13], [2.02, 5.36, 21.31], [2.02, 2.92, 22.26], [0.68, 9.82, 22.28], [4.7, 4.12, 2.22], [3.35, 8.63, 2.24], [3.35, 11.07, 3.2], [4.7, 6.63, 3.37], [3.36, 2.27, 3.84], [4.7, 9.18, 4.45], [3.35, 4.73, 4.65], [4.7, 0.38, 5.34], [3.37, 7.22, 5.61], [4.7, 2.86, 6.13], [3.36, 9.89, 6.65], [4.7, 5.33, 6.94], [3.33, 1.0, 7.59], [4.7, 7.95, 7.83], [3.35, 3.44, 8.42], [4.7, 10.52, 8.97], [3.35, 6.03, 9.06], [3.34, 8.46, 10.03], [4.67, 1.58, 10.01], [4.7, 4.32, 10.53], [3.37, 6.4, 11.6], [3.37, 2.85, 12.19], [4.71, 8.55, 12.33], [4.7, 0.71, 12.93], [4.72, 5.05, 13.33], [3.38, 10.07, 13.94], [3.38, 7.25, 14.52], [4.72, 2.77, 14.5], [4.71, 0.33, 15.46], [3.38, 4.77, 15.63], [4.72, 9.13, 16.06], [3.37, 2.23, 16.7], [4.72, 6.67, 16.9], [3.37, 11.02, 17.57], [4.71, 4.17, 17.88], [3.37, 8.54, 18.36], [4.71, 1.52, 18.88], [3.37, 6.07, 19.17], [4.71, 10.42, 19.86], [3.36, 3.46, 20.06], [4.71, 7.96, 20.65], [3.36, 0.91, 21.13], [4.71, 5.36, 21.31], [4.71, 2.92, 22.26], [3.36, 9.82, 22.28], [7.39, 4.12, 2.22], [6.04, 8.63, 2.24], [6.04, 11.06, 3.2], [7.38, 6.63, 3.37], [6.04, 2.27, 3.84], [7.38, 9.18, 4.45], [6.04, 4.73, 4.66], [7.39, 0.39, 5.34], [6.04, 7.24, 5.64], [7.38, 2.86, 6.12], [6.04, 9.89, 6.65], [7.38, 5.34, 6.92], [6.03, 0.99, 7.62], [7.38, 7.95, 7.83], [6.04, 3.47, 8.42], [7.37, 10.5, 8.93], [6.05, 6.06, 9.08], [6.04, 8.56, 10.07], [7.38, 1.56, 10.02], [7.42, 4.3, 10.56], [3.24, 10.68, 11.22], [6.06, 6.43, 11.61], [6.06, 2.84, 12.18], [7.4, 8.54, 12.33], [7.36, 0.69, 12.93], [7.4, 5.05, 13.33], [6.05, 10.04, 13.95], [6.06, 7.28, 14.46], [7.42, 2.76, 14.47], [7.4, 0.33, 15.44], [6.06, 4.77, 15.62], [7.4, 9.12, 16.1], [6.06, 2.23, 16.69], [7.41, 6.66, 16.89], [6.04, 11.01, 17.57], [7.4, 4.16, 17.88], [6.05, 8.54, 18.37], [7.4, 1.52, 18.87], [6.06, 6.07, 19.17], [7.39, 10.42, 19.84], [6.05, 3.46, 20.06], [7.39, 7.96, 20.66], [6.05, 0.91, 21.13], [7.4, 5.36, 21.31], [7.39, 2.92, 22.26], [6.05, 9.82, 22.28], [10.08, 4.13, 2.22], [8.73, 8.63, 2.24], [8.73, 11.06, 3.2], [10.07, 6.63, 3.38], [8.73, 2.27, 3.84], [10.06, 9.17, 4.46], [8.73, 4.73, 4.64], [10.07, 0.38, 5.33], [8.71, 7.22, 5.61], [10.07, 2.86, 6.11], [8.72, 9.89, 6.64], [10.07, 5.34, 6.92], [8.73, 1.01, 7.58], [10.08, 7.96, 7.83], [8.71, 3.48, 8.38], [10.06, 10.47, 8.9], [8.73, 6.04, 9.06], [8.73, 8.49, 10.04], [10.04, 1.68, 9.81], [10.08, 4.31, 10.53], [8.68, 10.75, 11.2], [8.74, 6.4, 11.6], [8.8, 2.69, 12.16], [10.09, 8.53, 12.32], [10.67, 0.32, 11.9], [10.08, 5.02, 13.32], [8.74, 10.02, 13.98], [8.74, 7.25, 14.51], [10.08, 2.72, 14.46], [10.09, 0.34, 15.38], [8.75, 4.75, 15.62], [10.09, 9.12, 16.1], [8.75, 2.22, 16.68], [10.09, 6.66, 16.9], [8.74, 11.01, 17.58], [10.09, 4.16, 17.88], [8.74, 8.54, 18.38], [10.08, 1.51, 18.88], [8.74, 6.07, 19.18], [10.09, 10.42, 19.85], [8.74, 3.46, 20.06], [10.08, 7.96, 20.65], [8.74, 0.91, 21.13], [10.08, 5.36, 21.31], [10.08, 2.92, 22.26], [8.74, 9.82, 22.28], [0.65, 8.49, 10.03]]}, "notes_on_the_results": {"doubts": ["For W as an interstitial, or on a site beside an interstitial Rh atom, at the boundary: its highest hop along [22-1] moves 6 atoms at once, by 9.8 Å in all, in a cell only 10.7 Å wide, so its barrier may depend on that width."]}, "run_times": ["search for forms and paths on the learned potential PET-MAD, 22 runs (107 to 217 atoms): 2 to 2,381 s each on 8 vCPUs (AMD EPYC, AMD EPYC 9755, Intel Xeon).", "search for forms and paths on the learned potential PET-MAD, 3 runs (215 to 217 atoms): 58 to 9,426 s each on 16 vCPUs (AMD EPYC, AMD EPYC 9755).", "force constants on the learned potential PET-MAD, from which DFT's optimiser starts, 28 runs (215 to 217 atoms): 57 to 336 s each on 8 vCPUs (AMD EPYC, AMD EPYC 9755, Intel Xeon).", "r²SCAN relaxations of forms, paths and saddles in the DFT code, 34 runs (215 to 217 atoms): 19 to 331 s each on one H100.", "r²SCAN single point, with a search for lower electronic states, in the DFT code, 28 runs (107 to 217 atoms): 35 to 110 s each on one H100.", "PBEsol stresses of the perfect crystal, for its lattice, in the DFT code (1 atoms): 6 s on 16 vCPUs (AMD EPYC).", "PBEsol single point, with a search for lower electronic states, in the DFT code, 9 runs (215 to 217 atoms): 35 to 45 s each on one H100.", "RPBE stresses of the perfect crystal, for its lattice, in the DFT code (1 atoms): 5 s on 16 vCPUs (AMD EPYC).", "RPBE single point, with a search for lower electronic states, in the DFT code, 9 runs (215 to 217 atoms): 39 to 48 s each on one H100.", "r²SCAN single point, with a search for lower electronic states, in the DFT code, 2 runs (108 to 216 atoms): 39 to 89 s each on one H200.", "PBEsol single point, with a search for lower electronic states, in the DFT code (216 atoms): 39 s on one H200.", "RPBE single point, with a search for lower electronic states, in the DFT code (216 atoms): 42 s on one H200.", "r²SCAN relaxations of forms, paths and saddles in the DFT code, 5 runs (107 to 108 atoms): 212 to 485 s each on 8 vCPUs (AMD EPYC, Intel Xeon).", "PBEsol single point, with a search for lower electronic states, in the DFT code, 5 runs (107 to 108 atoms): 139 to 406 s each on 8 vCPUs (AMD EPYC, AMD EPYC 9755, Intel Xeon, Intel Xeon 6975P-C).", "RPBE single point, with a search for lower electronic states, in the DFT code, 5 runs (107 to 108 atoms): 259 to 423 s each on 8 vCPUs (AMD EPYC, AMD EPYC 9755, Intel Xeon, Intel Xeon 6975P-C)."]}